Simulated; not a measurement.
{"material": "amorphous SiO₂/largely crystalline HfO₂ with an oxide layer of 75% Po and 25% Ta", "family": "dipole layers between amorphous silica and largely crystalline hafnia", "design": {"dopant": "Po", "codopant": "Ta", "share": 25}, "added_cations_1e14_per_cm2": {"Po": 5.44, "Ta": 1.81}, "method": "Learned potentials made this structure. NEP89 quenched the two films, and PET-MAD relaxed them, and then, with every mass set to 25 u, melted the middle of the stack at 5000 K, held it at 3200 K for 4.5 ps, cooled it to 1400 K in 9 ps and then to 100 K, and relaxed it. r²SCAN at 500 eV (PAW, Γ point, dipole correction) then relaxed it for up to 12 steps, towards 0.12 eV/Å. Atoms tagged 0 stayed where the potentials put them, and those tagged 2 moved as one body. The undoped stacks' and crystalline oxides' values were calculated beforehand in the DFT code, with the same PAW files. A threshold shift is the vacuum step of a blank, which is the same stack with a layer of HfO₂, less this stack's.", "check_against_measurements": "This method missed its check: for six elements, differences between mean shifts were 0.32 V off, where 0.25 was allowed and predicting no change gives 0.44. That supports a large change's direction, and not its size. The other quantities are unchecked. No measured shift was compared for Po.", "limits": "There is no silicon channel, gate metal or fixed charge, and the layer was put at the interface by hand. The potentials have no explicit long-range electrostatics. PET-MAD's energies favour large dipoles more than r²SCAN's do, so it probably exaggerates differences between layers. The slab's free faces can set its gap. The melt's height is fixed by an assumed volume for each oxide, which the added thickness mostly repeats.", "note": "This is one small glass. Its step scatters from glass to glass by 0.6 to 1.2 V, depending on the layer, so only the mean of many is a prediction. A state's shares are as the DFT code divides it among the atoms, and another division would give other shares.", "zero_of_the_shifts": "The blank only adds HfO₂ to HfO₂, which should shift nothing, yet its vacuum step lies 0.26 ± 0.05 V from that of the stack with no layer, for an unknown cause. So the zero of these shifts is unsure by about that much, and those from the blank were mostly more negative than the measured ones.", "threshold_shift_of_all_cells_V": {"mean": -0.857, "standard_error": 0.063, "cells": 126, "mean_from_the_stack_with_no_layer": -0.587}, "r2SCAN": {"vacuum_step_hafnia_less_silica_eV": 0.347, "slab_gap_eV": 2.492, "highest_filled_state_shares": {"O": 0.96, "Si": 0.0, "Hf": 0.04, "Ta": 0.0, "Po": 0.0}, "lowest_empty_state_shares": {"O": 0.47, "Si": 0.01, "Hf": 0.04, "Ta": 0.01, "Po": 0.47}, "threshold_shift_V": -1.713, "largest_force_left_eV_per_angstrom": 0.105, "dopants": {"Po": {"effective_coordination_number": 3.69, "oxygen_bond_angstrom": 2.081, "share_of_its_oxygens_on_Si": 0.21, "share_of_its_oxygens_on_Hf": 0.67}, "Ta": {"effective_coordination_number": 4.55, "oxygen_bond_angstrom": 1.905, "share_of_its_oxygens_on_Si": 0.1, "share_of_its_oxygens_on_Hf": 0.5}}, "Si_O_Si_bridges": 44, "oxygens_on_one_Si": 8, "O_O_bonds": 0}, "structure_from_the_learned_potentials": {"cell_angstrom": [10.5, 10.5, 30.0], "elements": "O O O O O Si Si O Si Si Si Si O O O O O O Si O O O Si O Si Si O Si Si O O O O O O Si O O O O Si O O O O Si Si Si O O O Si Si Si O O O O O O O Si O O O Si O O Si Si O O Hf O O O Hf Hf O O O O Hf O O Hf O O Hf O Hf O O O Hf O O O O O Hf Hf O O O O O O O Hf O O O O O O O Hf Hf Hf Hf O O O O O Hf O O Hf Hf O O Hf Hf O O Hf Hf O Hf Hf O O O O O Ta O O Po Ta O O O Po O Po Po O Po O O Po O O O O O", "tags": "0001110111010010110000111011001110100011000101001010110000100111100011111221121121211121112222111222211222222112111211222111222222121121121112211111111111111111111111111", "positions_angstrom": [[0.65, 7.372, 8.75], [7.923, 1.244, 8.978], [8.606, 9.774, 5.965], [7.784, 0.687, 14.55], [3.516, 8.477, 10.328], [7.32, 7.288, 10.046], [7.054, 9.508, 6.408], [6.964, 6.125, 11.115], [7.871, 2.863, 9.354], [5.643, 5.545, 11.868], [3.577, 5.791, 7.34], [2.202, 7.828, 11.158], [9.646, 9.429, 8.273], [1.666, 3.479, 5.413], [6.152, 8.369, 10.347], [0.365, 2.667, 7.511], [10.468, 4.15, 12.48], [2.079, 6.165, 10.999], [6.63, 6.561, 7.143], [2.725, 1.775, 7.035], [2.504, 6.864, 6.741], [7.392, 6.573, 8.588], [3.771, 0.809, 12.309], [2.758, 0.767, 11.081], [6.004, 2.741, 11.672], [6.426, 0.661, 8.716], [5.309, 0.235, 9.831], [9.883, 2.858, 11.71], [10.016, 9.482, 6.705], [9.395, 3.806, 5.641], [8.871, 3.334, 10.525], [6.904, 1.52, 12.148], [5.092, 6.554, 12.994], [0.58, 0.2, 6.522], [8.382, 9.902, 12.28], [1.262, 1.297, 7.525], [8.175, 3.65, 7.954], [7.003, 2.709, 5.714], [6.371, 3.012, 10.08], [4.429, 5.051, 10.888], [0.353, 3.848, 6.365], [1.536, 0.612, 8.953], [5.041, 6.431, 7.432], [4.523, 2.238, 12.148], [3.737, 4.37, 6.595], [2.626, 0.955, 15.252], [5.783, 1.675, 6.024], [3.136, 2.977, 6.03], [0.433, 1.932, 10.93], [4.432, 2.27, 5.296], [2.394, 8.091, 12.721], [7.929, 3.869, 6.367], [2.92, 4.94, 10.277], [1.838, 1.746, 10.218], [6.676, 9.743, 7.981], [6.801, 7.912, 6.238], [5.627, 1.62, 7.658], [6.175, 0.134, 5.582], [2.943, 0.7, 13.678], [0.434, 5.36, 6.981], [0.163, 8.031, 6.288], [10.193, 8.429, 9.495], [0.77, 8.655, 10.749], [6.189, 4.134, 12.501], [3.562, 2.224, 15.692], [0.928, 6.899, 7.194], [2.892, 5.455, 8.772], [7.207, 5.324, 6.256], [4.891, 9.345, 10.6], [8.094, 0.821, 12.976], [2.44, 3.329, 10.186], [9.294, 1.911, 12.864], [1.637, 2.569, 20.462], [1.591, 0.22, 22.691], [10.335, 8.326, 24.701], [9.022, 2.044, 16.322], [8.614, 5.307, 20.527], [3.338, 1.637, 23.174], [2.865, 4.208, 20.391], [10.46, 1.534, 21.114], [6.84, 0.267, 24.645], [5.564, 9.516, 20.187], [10.336, 6.885, 23.177], [6.678, 5.925, 16.469], [1.477, 1.895, 18.615], [9.601, 0.203, 15.852], [5.087, 8.0, 22.887], [1.11, 1.124, 15.814], [4.804, 6.876, 17.176], [9.996, 4.404, 15.597], [5.088, 9.473, 24.276], [8.598, 5.472, 22.691], [3.337, 0.268, 24.647], [8.584, 7.998, 22.889], [1.847, 0.105, 17.817], [8.002, 7.738, 14.342], [6.91, 4.33, 20.776], [6.834, 8.326, 24.704], [5.087, 2.751, 22.884], [6.839, 5.516, 24.646], [5.088, 4.223, 24.274], [1.478, 5.766, 20.445], [6.805, 6.828, 21.101], [10.34, 5.517, 24.651], [3.338, 5.518, 24.649], [3.338, 8.328, 24.701], [8.599, 0.22, 22.691], [1.59, 5.47, 22.692], [10.34, 0.266, 24.649], [10.21, 8.028, 18.656], [3.363, 6.668, 20.974], [8.588, 2.749, 22.889], [0.015, 9.759, 17.383], [10.312, 6.728, 21.109], [8.759, 9.386, 19.781], [1.587, 7.998, 22.89], [3.605, 0.112, 18.902], [6.249, 4.104, 17.811], [3.336, 6.888, 23.176], [6.835, 6.887, 23.177], [1.588, 9.473, 24.276], [4.296, 4.732, 16.95], [1.032, 6.574, 18.71], [3.643, 7.902, 18.388], [5.092, 0.224, 22.69], [10.34, 3.076, 24.698], [8.588, 9.472, 24.276], [6.836, 3.077, 24.7], [1.59, 2.748, 22.887], [1.59, 4.222, 24.276], [8.724, 0.778, 20.459], [3.34, 3.076, 24.7], [6.253, 0.94, 18.192], [4.987, 4.883, 20.6], [6.837, 1.639, 23.175], [0.09, 4.193, 20.268], [8.589, 6.835, 19.25], [8.591, 4.222, 24.275], [5.149, 1.178, 19.923], [8.193, 4.276, 18.354], [7.075, 8.235, 19.755], [10.339, 1.635, 23.174], [5.089, 5.473, 22.69], [5.172, 3.152, 19.289], [7.837, 9.755, 16.536], [3.624, 6.588, 15.388], [6.887, 1.395, 20.991], [0.49, 4.88, 14.186], [4.719, 9.968, 12.136], [5.594, 8.28, 15.669], [9.862, 3.252, 17.672], [7.567, 7.655, 16.212], [10.294, 9.642, 14.309], [0.276, 6.671, 14.061], [9.263, 7.514, 16.893], [3.407, 8.871, 20.126], [2.248, 4.313, 14.488], [6.19, 0.641, 16.227], [4.243, 4.058, 15.066], [8.835, 7.878, 10.244], [9.537, 8.283, 13.092], [3.135, 10.222, 16.176], [1.4, 9.238, 19.325], [4.119, 8.04, 14.092], [6.131, 2.859, 16.182], [6.452, 8.005, 17.909], [3.377, 1.651, 21.02], [5.402, 5.747, 18.87], [9.057, 1.79, 18.879]]}, "structure_after_r2SCAN": {"cell_angstrom": [10.5, 10.5, 30.0], "elements": "O O O O O Si Si O Si Si Si Si O O O O O O Si O O O Si O Si Si O Si Si O O O O O O Si O O O O Si O O O O Si Si Si O O O Si Si Si O O O O O O O Si O O O Si O O Si Si O O Hf O O O Hf Hf O O O O Hf O O Hf O O Hf O Hf O O O Hf O O O O O Hf Hf O O O O O O O Hf O O O O O O O Hf Hf Hf Hf O O O O O Hf O O Hf Hf O O Hf Hf O O Hf Hf O Hf Hf O O O O O Ta O O Po Ta O O O Po O Po Po O Po O O Po O O O O O", "tags": "0001110111010010110000111011001110100011000101001010110000100111100011111221121121211121112222111222211222222112111211222111222222121121121112211111111111111111111111111", "positions_angstrom": [[0.65, 7.372, 8.75], [7.923, 1.244, 8.978], [8.606, 9.774, 5.965], [7.953, 0.558, 14.547], [3.563, 8.461, 10.315], [7.354, 7.263, 10.06], [7.054, 9.508, 6.408], [6.995, 6.087, 11.111], [7.911, 2.858, 9.364], [5.685, 5.5, 11.882], [3.577, 5.791, 7.34], [2.262, 7.831, 11.182], [9.646, 9.429, 8.273], [1.666, 3.479, 5.413], [6.207, 8.361, 10.369], [0.365, 2.667, 7.511], [10.629, 4.118, 12.45], [2.13, 6.165, 11.013], [6.63, 6.561, 7.143], [2.725, 1.775, 7.035], [2.504, 6.864, 6.741], [7.392, 6.573, 8.588], [3.823, 0.769, 12.304], [2.83, 0.766, 11.057], [6.094, 2.678, 11.709], [6.426, 0.661, 8.716], [5.328, 0.219, 9.836], [9.96, 2.854, 11.709], [10.016, 9.482, 6.705], [9.395, 3.806, 5.641], [8.944, 3.323, 10.512], [7.0, 1.455, 12.176], [5.145, 6.484, 13.031], [0.58, 0.2, 6.522], [8.621, 9.88, 12.269], [1.262, 1.297, 7.525], [8.175, 3.65, 7.954], [7.003, 2.709, 5.714], [6.425, 2.984, 10.115], [4.472, 5.026, 10.882], [0.353, 3.848, 6.365], [1.536, 0.612, 8.953], [5.041, 6.431, 7.432], [4.614, 2.181, 12.188], [3.737, 4.37, 6.595], [2.773, 0.856, 15.258], [5.783, 1.675, 6.024], [3.136, 2.977, 6.03], [0.479, 1.886, 10.939], [4.432, 2.27, 5.296], [2.477, 8.107, 12.733], [7.929, 3.869, 6.367], [2.956, 4.934, 10.281], [1.88, 1.735, 10.218], [6.676, 9.743, 7.981], [6.801, 7.912, 6.238], [5.627, 1.62, 7.658], [6.175, 0.134, 5.582], [2.986, 0.666, 13.662], [0.434, 5.36, 6.981], [0.163, 8.031, 6.288], [10.215, 8.435, 9.506], [0.819, 8.649, 10.744], [6.246, 4.089, 12.516], [3.757, 2.092, 15.697], [0.928, 6.899, 7.194], [2.892, 5.455, 8.772], [7.207, 5.324, 6.256], [4.934, 9.322, 10.608], [8.236, 0.768, 12.981], [2.473, 3.321, 10.184], [9.358, 1.941, 12.878], [1.982, 2.431, 20.484], [1.959, 0.091, 22.684], [10.703, 8.196, 24.694], [9.177, 1.873, 16.362], [8.953, 5.159, 20.541], [3.706, 1.508, 23.168], [3.225, 4.078, 20.418], [10.811, 1.399, 21.111], [7.208, 0.138, 24.639], [5.876, 9.326, 20.194], [10.704, 6.756, 23.171], [6.908, 5.77, 16.422], [1.77, 1.727, 18.642], [9.85, 0.049, 15.918], [5.455, 7.871, 22.881], [1.29, 1.061, 15.862], [5.032, 6.738, 17.19], [10.353, 4.211, 15.564], [5.456, 9.344, 24.269], [8.967, 5.343, 22.685], [3.706, 0.139, 24.641], [8.952, 7.869, 22.883], [2.161, -0.066, 17.882], [8.192, 7.658, 14.307], [7.26, 4.186, 20.772], [7.202, 8.197, 24.697], [5.455, 2.622, 22.877], [7.207, 5.387, 24.64], [5.456, 4.094, 24.268], [1.83, 5.633, 20.43], [7.149, 6.681, 21.086], [10.708, 5.388, 24.644], [3.706, 5.389, 24.642], [3.706, 8.199, 24.695], [8.967, 0.091, 22.685], [1.958, 5.341, 22.685], [10.708, 0.137, 24.642], [10.533, 7.85, 18.671], [3.708, 6.59, 20.947], [8.956, 2.62, 22.882], [0.319, 9.577, 17.385], [10.674, 6.616, 21.072], [9.072, 9.214, 19.787], [1.955, 7.869, 22.884], [3.942, -0.021, 18.874], [6.547, 3.977, 17.818], [3.704, 6.759, 23.17], [7.203, 6.758, 23.171], [1.956, 9.344, 24.27], [4.522, 4.597, 16.939], [1.366, 6.413, 18.67], [3.949, 7.795, 18.415], [5.46, 0.095, 22.684], [10.708, 2.947, 24.692], [8.956, 9.343, 24.27], [7.204, 2.948, 24.694], [1.958, 2.62, 22.88], [1.958, 4.093, 24.269], [9.078, 0.586, 20.503], [3.708, 2.947, 24.694], [6.62, 0.758, 18.227], [5.335, 4.738, 20.625], [7.205, 1.51, 23.169], [0.448, 4.057, 20.232], [8.906, 6.662, 19.226], [8.959, 4.093, 24.269], [5.501, 1.022, 19.95], [8.499, 4.095, 18.338], [7.397, 8.062, 19.727], [10.707, 1.506, 23.168], [5.457, 5.344, 22.683], [5.529, 2.999, 19.305], [8.091, 9.597, 16.522], [3.693, 6.574, 15.489], [7.249, 1.24, 20.984], [0.756, 4.804, 14.153], [4.769, 9.931, 12.141], [5.787, 8.14, 15.64], [10.128, 3.029, 17.693], [7.809, 7.507, 16.204], [10.518, 9.545, 14.332], [0.42, 6.588, 14.05], [9.497, 7.362, 16.879], [3.744, 8.747, 20.17], [2.56, 4.267, 14.354], [6.489, 0.522, 16.28], [4.47, 3.879, 15.092], [8.872, 7.846, 10.245], [9.731, 8.226, 13.117], [3.305, 10.065, 16.089], [1.706, 9.087, 19.371], [4.221, 7.973, 14.2], [6.345, 2.703, 16.209], [6.719, 7.847, 17.882], [3.728, 1.493, 21.0], [5.702, 5.594, 18.86], [9.398, 1.595, 18.901]]}, "run_times": ["melt and quench of 2 cells with the learned potential PET-MAD, 64 runs (169 atoms): 2,143 to 4,948 s each on 4 vCPUs (AMD EPYC, Intel Xeon).", "r²SCAN relaxation, 128 runs (169 atoms): 543 to 2,041 s each on 16 vCPUs (AMD EPYC, Intel Xeon).", "HSE06 single point, 4 runs (169 atoms): 779 to 1,603 s each on 16 vCPUs (AMD EPYC)."]}